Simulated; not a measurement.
{"formula": "Cu2ZnSiS4", "space_group": "Pc", "property": "point defect", "of": {"defect": "S vacancy", "site": ["S", "2a", 0.6209, 0.1424, 0.9947]}, "method": {"name": "r²SCAN supercell at one k-point, searched from several starting structures in PBEsol, corrected for its size, and set against HSE06's band edges", "program": "VASP 6.6.1, with our DFT code for the band edges and the permittivity, and pydefect 0.10.1 for the correction", "known_error": "Seven anion vacancies' levels were 0.6 eV from measured ones on average; formation energies were 0.5 eV off for Schottky and Frenkel pairs, nearly all in halides, and a like calculation of neutral oxygen vacancies was 0.8 eV off."}, "notes": ["The remaining notes are on the crystal's structure and ground state.", "r²SCAN puts Cu's and Ag's filled d levels too high, so such a compound's gap is typically 0.6 to 1.1 eV too narrow, and can close."], "caution": "Some of these results are doubtful; see the notes after them.", "values": {"host_band_gap_eV": 3.05, "stable_charges": [2, 0, -1, -2], "transition_levels": [{"charges": "+2/0", "above_valence_band_eV": 0.49, "below_conduction_band_eV": 2.57}, {"charges": "0/-1", "above_valence_band_eV": 2.02, "below_conduction_band_eV": 1.04}, {"charges": "-1/-2", "above_valence_band_eV": 2.36, "below_conduction_band_eV": 0.69}], "formation_energy_with_fermi_level_at_valence_band_top_eV": {"+2": 1.06, "+1": 1.99, "0": 2.03, "-1": 4.04, "-2": 6.41}, "formation_energy_with_fermi_level_in_mid_gap_eV": 2.03, "growth_for_these_energies": {"favours_the_defect": "most", "chemical_potentials_from_elements_at_0_K_eV": {"S": -1.07}, "in_equilibrium_with": ["solid Cu₄Si from our own calculations", "solid SiS₂ from the Materials Project", "solid ZnS from the Materials Project"]}, "opposite_growth": {"chemical_potentials_from_elements_at_0_K_eV": {"S": -0.44}, "in_equilibrium_with": ["solid SiS₂ from the Materials Project", "solid ZnS from the Materials Project", "solid Cu₃SiS₄ from Alexandria"], "adds_to_formation_energy_eV": 0.63}, "unpaired_electrons": {"+2": 0, "0": 0, "-1": 1, "-2": 0}, "capture_of_a_carrier": {"charge_before": -1, "captures": "hole", "zero_phonon_line_eV": 2.02, "relaxation_energy_eV": 0.43, "mean_phonon_energy_meV": null, "huang_rhys_factor": null, "classical_barrier_to_nonradiative_capture_eV": null, "emission_peak_if_radiative_eV": 1.59, "emission_width_at_300_K_eV": 0.36}}, "structure": {"cell": {"a": 6.112, "b": 6.368, "c": 9.575, "beta": 129.64}, "sites": [["Cu", "2a", 0, 0.1542, 0], ["Cu", "2a", 0.2458, 0.329, 0.7508], ["Zn", "2a", 0.747, 0.3254, 0.2467], ["Si", "2a", 0.5033, 0.1732, 0.499], ["S", "2a", 0.1566, 0.175, 0.5034], ["S", "2a", 0.3762, 0.3297, 0.2586], ["S", "2a", 0.6209, 0.1424, 0.9947], ["S", "2a", 0.8625, 0.3263, 0.7397]], "relaxed_in": "r²SCAN", "starting_structure": "a calculated one from the Materials Project"}, "ground_state": {"method": "r²SCAN", "program": "our DFT code", "energy_above_hull_meV_per_atom": 0, "magnetic_order": "none"}, "notes_on_the_results": {"notes": ["Charges from +2 to −2 were calculated, in a supercell of 64 atoms whose images lie 11.5 Å apart. There, at one mean-value k-point, away from Γ, VASP relaxed 15 defect structures with PBEsol, and then, with r²SCAN, the best at each charge that the defect held. A relaxation stops, often at its first step in the second functional, once it is predicted to gain under 4 meV more in the first or 8 meV in the second, and that gain is counted. One that runs out of steps may have up to 50 meV left. The size correction (after Kumagai and Oba) uses a static permittivity of 8.5 to 9.0 by axis. Of three sites it is on the one that is lowest at a charge of +2, by 0.15 and 0.64 eV in PBEsol. Its other charges were started only there, and on another site its levels may differ. Of the four sites that S has, only three were calculated.", "Aligned by the mean electrostatic potential, HSE06's valence-band top lies 0.75 eV below r²SCAN's, and its conduction-band bottom 0.15 eV above r²SCAN's, whose gap is 2.15 eV with the supercell's settings. Unless it is said below, a deep level stays put while those edges move, so its depth changes by that edge's shift.", "The level (+2/0) takes more than one electron at once (negative U), and there the charge +1 lies 0.45 eV higher.", "At a charge of +2, its nearest Si (at first 2.14 Å away) moves about 0.95 Å outwards, its 2 nearest Cu (at first 2.29 Å away) move about 0.65 Å outwards, and its nearest Zn (at first 2.32 Å away) moves about 0.7 Å outwards. At a charge of 0, its nearest Si (at first 2.14 Å away) moves about 0.25 Å inwards, its 2 nearest Cu (at first 2.29 Å away) move about 0.55 Å outwards, and its nearest Zn (at first 2.32 Å away) moves about 0.65 Å inwards. At a charge of −1, with one unpaired electron and 58% of the atoms' spin on two Cu, one Zn and one Si, one Cu atom nearby moves 1.4 Å towards the site, and then has 1 Si at 2.35 Å, 1 Cu at 2.45 Å, 1 Zn at 2.47 Å and 1 S at 2.71 Å. At a charge of −2, one Cu atom nearby moves 1.5 Å towards the site, and then has 1 Si at 2.28 Å, 1 Zn at 2.41 Å, 1 Cu at 2.42 Å and 1 S at 2.73 Å.", "At a charge of −1 the defect can capture a hole from the valence-band top, which frees 2.02 eV. The atoms then rearrange, by 18.1 amu^½ Å in mass-weighted distance, and give 0.43 eV to phonons, so the emission peaks at 1.59 eV. Of that relaxation, 0.05 eV is the correction for the cell's size, mostly for the ions' polarisation beyond it. The motion and its forces are only those within the cell. An atom moves by 1.5 Å or more, so that distance is too long if a like site lies nearer. By the forces that set off that motion, the phonons' mean energy is 21 meV, and so the Huang–Rhys factor is 21. That makes the band 0.22 eV wide at half its height in the cold, and 0.36 eV at 300 K. The two states' parabolas cross 1.5 eV up, which is the classical barrier to capture without light. Any error in HSE06's gap passes into these energies. One pair of parabolas doesn't describe so long a move, so the phonons' energy, the Huang–Rhys factor and the barrier can't be trusted. In our tests in GaN, this method's emission peaks were 0.15 to 0.9 eV too low.", "The level (+2/0) lies inside r²SCAN's own valence band, and would leave the gap if it moved with that edge to HSE06's. Only the nearest neighbours are listed, so longer bonds may be left out. HSE06 often makes so wide a gap too narrow, by a few tenths of an eV or, in the widest, by over 2 eV, so levels may lie further from one edge or both than is given, and one just inside the true gap may be missed. The edges' error also passes into the formation energies of charged states, and of those with a shallow or localised carrier."]}, "run_times": {"this_property": ["Our DFT code, r²SCAN single point (16 atoms, 36 k-points): 18 s on 4 vCPUs (Intel Xeon Platinum 8488C).", "Our DFT code, HSE06 single point with band energies (16 atoms, 36 k-points, bands at 3 k-points): 1.7 min on 16 vCPUs (AMD EPYC).", "Our DFT code, r²SCAN single point with band energies (16 atoms, 64 k-points, bands at 4 k-points): 24 s on 4 vCPUs (AMD EPYC).", "Our DFT code, r²SCAN DFPT Γ-point phonons, permittivity and Born charges with their ground state (16 atoms, 54 k-points, further k-points of its own for the field's response): 7.7 min on 4 vCPUs (Intel Xeon Platinum 8259CL).", "pydefect, finite-size charge corrections, 17 runs: 2 to 3 s each on 4 vCPUs, summing to 38 s.", "Its runs, timed or not, include those on the perfect crystal, and any on an element, but not those behind its hull of competing phases."]}}